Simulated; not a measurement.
{"formula": "ZrS2", "space_group": "P-3m1", "property": "point defect", "of": {"defect": "Ni on Zr's site"}, "method": {"name": "HSE06 supercell at one k-point, with the atoms relaxed from where r²SCAN+rVV10 left them after a search in PBEsol, and corrected for its size, with r²SCAN+rVV10's changes of energy in a larger supercell of 108 atoms", "program": "VASP 6.6.1, with our DFT code for the band gap and the permittivities, and pydefect 0.10.1 for the correction", "known_error": "Twelve levels of V to Ni in five semiconductors, none an oxide or halide, lay 0.2 eV too near the valence band on average and up to 0.75; those tests had no larger supercell and no relaxation in the hybrid."}, "notes": ["Charges from 0 to −4 were calculated, in a supercell of 54 atoms whose images lie 11.0 Å apart. There, at one mean-value k-point, away from Γ, VASP relaxed 22 defect structures with PBEsol, and then, with r²SCAN+rVV10, the best at each charge that the defect held. A relaxation stops, often at its first step in the second functional, once it is predicted to gain under 4 meV more in the first or 8 meV in the second, and that gain is counted. One that runs out of steps may have up to 50 meV left. The size correction (after Kumagai and Oba) uses a static permittivity of 6 to 43 by axis.", "Only the nearest neighbours are listed, so longer bonds may be left out.", "The remaining notes are on the crystal's structure and ground state.", "The gap in r²SCAN+rVV10 is typically 20 to 30% too narrow, by our tests."], "caution": "Some of these results are doubtful; see the notes after them.", "structure": {"cell": {"a": 3.674, "c": 5.862}, "sites": [["Zr", "1a", 0, 0, 0], ["S", "2d", "1/3", "2/3", 0.2461]], "relaxed_in": "r²SCAN+rVV10", "starting_structure": "a calculated one from the Materials Project"}, "values": {"host_band_gap_eV": 1.71, "stable_charges": [0, -1, -2], "further_charges_may_be_stable": true, "transition_levels": [{"charges": "0/-1", "above_valence_band_eV": 0.51, "below_conduction_band_eV": 1.2}, {"charges": "-1/-2", "above_valence_band_eV": 0.65, "below_conduction_band_eV": 1.07}], "capture_of_a_carrier": {"charge_before": -1, "captures": "electron", "zero_phonon_line_eV": 1.07, "relaxation_energy_eV": 0.58, "mean_phonon_energy_meV": 30, "huang_rhys_factor": 19.2, "classical_barrier_to_nonradiative_capture_eV": 0.1, "emission_peak_if_radiative_eV": 0.49, "emission_width_at_300_K_eV": 0.43}}, "ground_state": {"method": "r²SCAN+rVV10", "program": "our DFT code", "energy_above_hull_meV_per_atom": 0, "magnetic_order": "none"}, "notes_on_the_results": {"notes": ["VASP then relaxed the perfect cell and three of the defect's structures in HSE06, on the same lattice but without dispersion forces. The perfect cell's atoms moved by up to 0.02 Å, which gained 0.05 eV, and the defect's structures were given the same moves beforehand. The valence-band top is the perfect cell's highest level, moved by r²SCAN's step from its k-point to the true top. The gap of 1.71 eV is HSE06's by our DFT code on r²SCAN's structure, plus the 0.04 eV by which relaxing widened it at the cell's k-point.", "With r²SCAN+rVV10, VASP also relaxed the states that are stable or nearly so in a larger supercell, of 108 atoms whose images lie 14.0 Å apart, and corrected them likewise. That changed their energies by −0.02 eV at 0, −0.03 eV at −1 and −0.22 eV at −2. HSE06 wasn't run in that cell, and its energies at those charges are given the same changes. A still larger cell might move a level by up to as much again, either way.", "As the Fermi level rises through the gap, the defect's charge goes from 0 to −1, then −2. (0/−1) lies 0.51 eV above the valence-band top and 1.20 eV below the conduction-band bottom. (−1/−2) lies 0.65 eV above the valence-band top and 1.07 eV below the conduction-band bottom. No positive state was found to be stable in the gap.", "Counting from the valence-band top, the study from r²SCAN+rVV10's energies, in HSE06's gap of 1.67 eV on r²SCAN's structure, has (0/−1) at 0.78 eV; (−1/−2) at 0.89 eV.", "At a charge of −2, with two unpaired electrons and 83% of the atoms' spin on one Ni, it has 6 S at 2.52 Å, where Zr had 6 S at 2.56 Å. At a charge of −1, with one unpaired electron and 75% of the atoms' spin on one Ni, it has 6 S at 2.33 to 2.58 Å, where Zr had 6 S at 2.56 Å. At a charge of 0, it has 6 S at 2.33 Å, where Zr had 6 S at 2.56 Å.", "The defect's own relaxation in HSE06 gained 0.01 eV at 0, 0.03 eV at −1 and 0.01 eV at −2.", "At a charge of −1 the defect can capture an electron from the conduction-band bottom, which frees 1.07 eV. The atoms then move, by 3.3 amu^½ Å in mass-weighted distance, and give 0.58 eV to phonons, so the emission peaks at 0.49 eV. Of that relaxation, 0.16 eV is the correction for the cell's size, mostly for the ions' polarisation beyond it. The motion and its forces are only those within the cell. By the forces that set off that motion, the phonons' mean energy is 30 meV, and so the Huang–Rhys factor is 19. That makes the band 0.31 eV wide at half its height in the cold, and 0.43 eV at 300 K. The two states' parabolas cross 0.10 eV up, which is the classical barrier to capture without light. Any error in HSE06's gap passes into these energies. Stiff modes rule the phonons' mean energy, so the Huang–Rhys factor is a lower bound. This isn't the light of a transition within Ni's own d or f shells, which wasn't calculated. In our one test, HSE06 put the emission of C in GaN 0.6 eV too low.", "Where Ni has a partly filled d or f shell, its levels are less sure, since its starting structures and spins are r²SCAN's, and a hybrid too can misplace such a shell. No run was made at a positive charge, since the search stops where PBEsol shows no level of the defect's own for more holes, so such a state isn't ruled out.", "The charge −1 is stable by only 0.07 eV, which is within this method's error, so it may not be stable at all."]}, "run_times": {"this_property": ["Our DFT code, r²SCAN single point, 2 runs (3 atoms): 5 s (144 k-points) and 6 s (700 k-points) on 4 vCPUs (AMD EPYC).", "Our DFT code, r²SCAN single point with band energies, 3 runs (3 atoms): from 3 s (144 k-points, bands at 41 k-points) to 6 s (144 k-points, bands at 127 k-points) on 4 vCPUs (AMD EPYC), summing to 13 s.", "Our DFT code, HSE06 single point with band energies (3 atoms, 288 k-points, bands at 3 k-points): 21 s on 16 vCPUs (AMD EPYC).", "Our DFT code, r²SCAN DFPT Γ-point phonons, permittivity and Born charges with their ground state (3 atoms, 288 k-points, 288-point k-mesh for the density and further k-points of its own for the field's response): 17 s on 4 vCPUs (AMD EPYC).", "pydefect, finite-size charge corrections, 25 runs: 2 to 4 s each on 4 vCPUs, summing to 64 s.", "Its runs, timed or not, include those on the perfect crystal, and the semilocal search for the defect's structures."]}}